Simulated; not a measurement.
{"formula": "GaV4S8", "space_group": "F-43m", "property": "the elastic constants, and the bulk, shear and Young's moduli", "method": {"name": "small strains, starting from the crystal as relaxed in LAK", "program": "VASP 6.6.1", "run_in": "LAK", "as_run": ["VASP strained the relaxed crystal, in LAK."], "in_general": "The cell is strained slightly along each independent direction, its atoms are relaxed, and the elastic constants are read from the stresses, in the ground state's own method and magnetic order. The moduli are Hill's means for a dense polycrystal at 0 K. They say how a perfect crystal gives at first, and nothing of when it yields or breaks. Our DFT code, VASP or ABINIT gives the forces and stresses, and our own scripts fit the constants to them. Outside our DFT code they also relax the atoms, and they correct VASP's stress for its cutoff.", "caveats": ["The ground state's runs didn't search the filling of the open d or f shell, so a state of lower energy, perhaps with a gap, may have been missed."]}, "notes": ["VASP strained the relaxed crystal, in LAK."], "caution": "Some of these results are doubtful; see the notes after them.", "structure": {"cell": {"a": 9.832}, "sites": [["Ga", "4a", 0, 0, 0], ["V", "16e", 0.3943, 0.3943, 0.3943], ["S", "16e", 0.1351, 0.1351, 0.1351], ["S", "16e", 0.6275, 0.6275, 0.6275]], "relaxed_in": "LAK", "starting_structure": "a measured one from the Crystallography Open Database"}, "values": {"bulk_modulus_in_GPa": null, "shear_modulus_in_GPa": null, "Young's_modulus_in_GPa": null}, "notes_on_the_results": {"notes": ["Stiffness: a strain of about 2% moves atoms by up to 0.10 Å, which gains up to 26 meV per atom, so the crystal is unstable or nearly so, and there are no reliable elastic constants.", "A linear fit to the stresses all the same gives, in GPa, C₁₁ = 55.1, C₁₂ = −6.5, C₄₄ = 53.5 (atoms relaxed under strains of about 2%). Hill's mean of those gives a bulk modulus of 14.0 GPa and a shear modulus of 42.9 GPa. These numbers may be far off, and don't count as results."]}, "run_times": {"this_calculation": ["The learned potential PET-OMat, finite-difference Hessian to precondition DFT's relaxation, 3 runs (13 atoms): 12 to 13 s each on 4 vCPUs (AMD EPYC), summing to 38 s.", "VASP, LAK relaxation in a fixed cell for the elastic constants, 2 runs (13 atoms, 9×9×9 k-mesh, spin-polarised, 8 steps): 92 min to 1.8 h each on 32 vCPUs.", "VASP, LAK relaxation in a fixed cell for the elastic constants (13 atoms, 9×9×9 k-mesh, spin-polarised, 2 steps): 13 min on 16 vCPUs (AMD EPYC).", "VASP, LAK single point for the elastic constants (13 atoms, 9×9×9 k-mesh, spin-polarised): 8.3 min on 16 vCPUs (Intel Xeon).", "Together these used 112 vCPU-hours."]}}